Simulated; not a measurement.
{"formula": "C6H4KNO3", "space_group": "P2_1/c", "property": "relaxed structure and formation energy", "method": {"name": "r²SCAN+rVV10", "program": "dft", "known_error": "On molecular and organic crystals with hydrogen in our tests, none with a Hubbard U, it put 14 formation energies 0.1 eV per atom below their measured enthalpies, and made volumes 5% too small, on average. Its competing phases and elements may have used any of our builds. Put on one zero, their energies agreed within 0.13 meV per atom in nine of ten, but about one magnetic run in fifty ended in another state."}, "notes": ["The hull is built from a list of measured and predicted phases of these elements, in the same method. Most of those were relaxed by a learned potential and then loosely by DFT, which in a few left the potential's cell as it was.", "The formation energy leaves out zero-point energy, which matters with so much hydrogen.", "An organic compound can lie far above the hull and still keep, since its bonds change only over high barriers.", "The groups are judged by their atoms' distances, and leave out bonds to metals.", "A label such as C1 counts that element's sites, in the structure's order.", "The formation energy is relative to bcc K, graphite, O₂ molecules, N₂ molecules and H₂ molecules.", "Our list of phases has no other structure of this formula, so none was compared.", "The gap in r²SCAN+rVV10 is typically 20 to 30% too narrow, by our tests."], "structure": {"cell": {"a": 3.586, "b": 23.703, "c": 8.037, "beta": 110.19}, "sites": [["K", "4e", 0.1628, 0.0257, 0.2072], ["C", "4e", 0.0826, 0.7121, 0.7157], ["C", "4e", 0.1115, 0.6729, 0.8447], ["C", "4e", 0.0842, 0.1205, 0.6986], ["C", "4e", 0.1382, 0.1989, 0.9619], ["C", "4e", 0.3042, 0.1046, 0.8808], ["C", "4e", 0.3211, 0.1478, 0.008], ["O", "4e", 0.1675, 0.5961, 0.0963], ["O", "4e", 0.2827, 0.0424, 0.5811], ["O", "4e", 0.4631, 0.0567, 0.9311], ["N", "4e", 0.0649, 0.0847, 0.5569], ["H", "4e", 0.2263, 0.7528, 0.7496], ["H", "4e", 0.1614, 0.23, 0.0639], ["H", "4e", 0.2768, 0.6816, 0.9829], ["H", "4e", 0.4932, 0.1384, 0.1451]], "relaxed_in": "r²SCAN+rVV10", "before_relaxation": {"source": "a measured one from the Crystallography Open Database", "space_group": "P2_1/c", "cell": {"a": 3.665, "b": 24.225, "c": 8.123, "beta": 111.24}, "sites": [["K", "4e", 0.1644, 0.0251, 0.2058], ["C", "4e", 0.0488, 0.7095, 0.7182], ["C", "4e", 0.0756, 0.6719, 0.8455], ["C", "4e", 0.1096, 0.12, 0.6986], ["C", "4e", 0.1619, 0.1959, 0.9593], ["C", "4e", 0.3174, 0.1035, 0.8786], ["C", "4e", 0.3352, 0.1457, 0.0049], ["O", "4e", 0.1411, 0.5964, 0.096], ["O", "4e", 0.2901, 0.0426, 0.5809], ["O", "4e", 0.4657, 0.0561, 0.9295], ["N", "4e", 0.0859, 0.0847, 0.557], ["H", "4e", 0.1643, 0.744, 0.7435], ["H", "4e", 0.1819, 0.222, 0.0511], ["H", "4e", 0.2079, 0.6791, 0.9593], ["H", "4e", 0.4772, 0.1368, 0.1211]]}}, "values": {"formation_energy_eV_per_atom": -0.354, "energy_above_hull_meV_per_atom": 417, "cohesive_energy_eV_per_atom": 5.01, "band_gap_eV": 1.92, "gap_is_direct": false, "least_direct_gap_eV": 1.98, "density_g_per_cm3": 1.84, "volume_Å3_per_atom": 10.69, "magnetic_order": "none", "covalent_groups_of_non_metals_per_formula_unit": {"C6H4NO3": 1}, "dimensions_of_bonding": 2, "is_polar": false, "nearest_neighbours_Å": {"C–H": 1.08, "O–N": 1.24, "C–O": 1.27, "C–N": 1.4, "K–O": 2.67}, "neighbours": {"K": "9 O at 2.67 to 3.15 Å and 3 C (1 at 3.40, 1 at 3.45 and 1 at 3.47 Å) [3 more C at 3.72 to 3.82 Å]", "C1, C2 and C4": "1 H at 1.08 Å and 2 C at 1.37 to 1.41 Å (C–C–C 119 to 121°)", "C3": "1 N at 1.40 Å and 2 C at 1.41 and 1.45 Å", "C5": "1 O at 1.27 Å and 2 C at 1.43 and 1.45 Å", "C6": "1 H at 1.08 Å, 2 C at 1.37 and 1.43 Å (C–C–C 123°) and 1 K at 3.45 Å", "O1": "1 N at 1.26 Å and 2 K at 2.82 and 2.90 Å", "O2": "1 N at 1.24 Å and 3 K (1 at 2.67, 1 at 2.91 and 1 at 3.15 Å)", "O3": "1 C at 1.27 Å and 4 K (2 at 2.81, 1 at 2.88 and 1 at 2.89 Å)", "N": "2 O at 1.24 and 1.26 Å (120° apart) and 1 C at 1.40 Å", "H1, H2, H3 and H4": "1 C at 1.08 Å"}, "shortest_distances_of_other_pairs_Å": {"K–N": 3.26, "K–K": 3.36}, "lowest_mixture_of_other_formulas": [{"formula": "NH4CH2O2N", "space_group": "Ibam", "share_of_atoms": 0.367, "formation_energy_eV_per_atom": -0.731, "structure_is_from": "the Materials Project"}, {"formula": "C", "share_of_atoms": 0.333}, {"formula": "K4(CO3)2·3H2O", "space_group": "C2/c", "share_of_atoms": 0.233, "formation_energy_eV_per_atom": -1.595, "structure_is_from": "the Materials Project"}, {"formula": "K2CO3", "space_group": "P2_1/c", "share_of_atoms": 0.067, "formation_energy_eV_per_atom": -1.955, "structure_is_from": "the Materials Project"}], "energy_above_that_mixture_meV_per_atom": 417}, "measured": ["Measured at 203 K: a = 3.665 Å, b = 24.225 Å, c = 8.123 Å and β = 111.24° (Journal of the American Chemical Society, 2004; COD 4112485). The relaxed volume is 4.6% smaller. In the measured cell, the relaxed fractional coordinates put every atom but H within 0.15 Å of its measured place, and every H within 0.31 Å. A measured place of H is often rough, above all where it was found with X-rays, which hardly see H and put it too near the atom that it is bonded to."], "notes_on_the_results": {"notes": ["DFT reaches this structure both by itself and after a learned potential has taken the relaxation's first steps. No distortion of lower symmetry was looked for, except any that an order of spins or orbitals brings, so the crystal may be unstable against one.", "The strongest bonds, judged by their lengths, form layers, and the shortest contact between those is H–H at 2.23 Å. Between atoms other than H it is C–C at 3.63 Å.", "No moments survive from a start with parallel spins.", "The band gap is indirect, from a point near k = (0.21, 0, −0.23) to a point near k = (0.48, 0, −0.61). The least direct gap lies at a point near k = (0.33, 0, −0.53). Here k is in the reciprocal axes of the conventional cell."]}, "run_times": {"relaxation_and_ground_state": ["The learned potential PET-MAD, first guess at the structure, which DFT may not use (60 atoms): 42 s on 4 vCPUs (AMD EPYC).", "r²SCAN+rVV10 single point, 2 runs (60 atoms, spin-polarised): 17 s (18 k-points) and 21 s (21 k-points) on 16 vCPUs (AMD EPYC).", "r²SCAN+rVV10 relaxation, 4 runs (60 atoms): from 16 s (15 k-points, 4 steps) to 36 s (18 k-points, 13 steps) on 16 vCPUs (AMD EPYC), summing to 1.7 min.", "r²SCAN+rVV10 single point with band energies, 2 runs (60 atoms, 21 k-points): 20 s (bands at 33 k-points) and 30 s (bands at 84 k-points) on 16 vCPUs (AMD EPYC).", "Together these used 53 vCPU-minutes."]}}